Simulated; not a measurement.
{"material": "amorphous La₆₂Al₂₂Si₁₆ oxide", "family": "silicate, aluminate and oxynitride glasses", "design": {"Al": 22, "Mg": 0, "Sr": 0, "La": 62, "Y": 0, "Sc": 0, "Ta": 0, "Ti": 0, "nitrogen": 0}, "nominal_atomic_percent": {"La": 24.03, "Al": 8.53, "Si": 6.2, "O": 61.24}, "method": "A learned potential (a NEP fitted to r²SCAN) cooled 16 melts of about 400 atoms from 3360 K at 7 K/ps in LAMMPS. Anions were kept from pairing in the melts, and any percentage of N in the name is of the anions. The densities and neighbours are the potential's, at 300 K, over the 16 that stayed amorphous. The mean coordination counts the anions around a cation, which lie within 2.4 Å of Al, 3.2 Å of La and 2.1 Å of Si. The neighbours are counted in the same way. The rest are means over small cells, which the potential quenched faster. r²SCAN in the DFT code relaxed the atoms without spin, in a cell whose volume the potential had set, and HSE06 was run on the result. A gap lies between a cell's highest filled and lowest empty levels at Γ, so tail and defect states count. The formation energy is from the elements' crystals and O₂ and N₂ molecules, with no correction. The quench is many orders of magnitude faster than any real melt's, and the glass has no hydrogen or pores, so a deposited film may be denser or lighter. This composition may crystallise or unmix when it is really melted.", "check_against_measurements": {"summary": "This method's density was compared with 56 measurements on bulk silicate, aluminate and oxynitride glasses, of which 23 were new after the potential's last refit. It was 4% low on average and 11% low at worst, in the only glass with Ta, and a change between two glasses was off by 3.7% (root mean square). Only one glass had Ti, and every one with nitrogen also had Mg, Sr, Sc, Y or La. The number density is the same quantity over the known mean mass, so it has the same errors. No deposited film was compared, and nor was any gap, formation energy or coordination number.", "properties": {"density": {"bar": "met", "least_change_taken_as_resolved": "8%"}, "number density": {"bar": "met", "least_change_taken_as_resolved": "8%"}}}, "density_g_per_cm3": {"mean": 5.117, "standard_error": 0.009}, "atoms_per_nm3": {"mean": 65.261, "standard_error": 0.127}, "mean_coordination": {"mean": 5.896, "standard_error": 0.016}, "formation_energy_ev_per_atom": {"mean": -3.46, "standard_error": 0.002}, "r2scan_gap_ev": {"mean": 4.276, "standard_error": 0.038}, "hse06_gap_ev": {"mean": 5.33, "standard_error": 0.034}, "each_glass_density_g_per_cm3": [5.087, 5.128, 5.058, 5.138, 5.114, 5.054, 5.122, 5.156, 5.068, 5.148, 5.132, 5.107, 5.155, 5.12, 5.18, 5.106], "neighbours": {"Al": {"O": {"number": 4.066, "distance_angstrom": 1.777}}, "La": {"O": {"number": 7.035, "distance_angstrom": 2.56}}, "Si": {"O": {"number": 4.0, "distance_angstrom": 1.639}}}, "small_cells": {"asked": 6, "relaxed": 6, "with_hse06": 6, "whose_relaxation_ended_early": 0, "with_crystalline_order": 0}, "run_times": ["a learned potential's quench at 7 K/ps in LAMMPS, 4 melts to a run, 4 runs (400 atoms): 2,825 to 2,865 s each on 4 vCPUs (AMD EPYC).", "a learned potential's quench of 6 small cells in LAMMPS (80 atoms): 199 s on 4 vCPUs (AMD EPYC).", "r²SCAN relaxation, 6 runs (80 atoms): 41 to 93 s each on 16 vCPUs (Intel Xeon).", "r²SCAN single point, 6 runs (80 atoms): 11 to 22 s each on 16 vCPUs (AMD EPYC, Intel Xeon).", "HSE06 single point, 6 runs (80 atoms): 14 to 39 s each on 16 vCPUs (AMD EPYC, Intel Xeon)."]}